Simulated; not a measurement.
{"fragment": "CH3C(O)2CHC(C)O", "formula": "C5H4O3", "face": "Mo(110)", "about": "Part of a network of reactions for the thermal atomic layer deposition of Mo on itself. The slab was cut from the crystal at rev-vdW-DF2's lattice (a = 3.149 Å), and is 6.7 Å thick, with its lowest 50% of atoms held. In rev-vdW-DF2's tests of this slab with Cl, CO and an adatom, a finer k-mesh than the energies' moved an energy of adsorption by up to 0.03 eV (1.5%), a wider cell (where the site was the same) by 0.02 eV (0.8%), and more held layers by 0.02 eV (0.9%), where the percentages are of those energies' mean size. ", "method": "Plane-wave PAW DFT. rev-vdW-DF2 made the structures and vibrations, from starts that learned potentials proposed, and r²SCAN+rVV10, optB88-vdW and RPBE are single points on those structures. optB88-vdW is close kin to rev-vdW-DF2, so their agreement shows little, and RPBE has no dispersion, so it binds large fragments too weakly. A star marks what is adsorbed. Each fragment is alone in its cell on a clean face, where a film that grows is crowded and rough. Energies are electronic, with no zero-point energy unless they say so. The slab is Mo64, with its lowest 32 atoms held, in a cell of 1.12 nm² by 25 Å, with a dipole correction. Its k-mesh is 2×2 shifted for structures and 3×3 for energies, which are extrapolated from a Gaussian smearing of 0.2 eV. Each energy had a search for lower electronic states. rev-vdW-DF2's also tested for a magnet, and the other methods have spin only where it found one. Free molecules and solids were relaxed in rev-vdW-DF2 too, in cells and meshes of their own, and each method has one cutoff for them and the slab. Atoms count as bonded within 1.22 times the sum of their covalent radii plus 0.1 Å, and hollows of different stacking aren't told apart. Wavenumbers are with the slab held still, so by the reduced mass the stretch of a bond to one of its atoms is too low, by up to about half where that atom is much the lighter.", "search": "The learned potential PET-MAD relaxed 112 starts, which were made by docking it at random sites. It then tried 96 changes to the lowest. Another learned potential relaxed 144 more starts. DFT relaxed 5 of the proposed structures.", "known_errors": ["Against 9 binding energies of H, O and small molecules on Ru, Rh and Ir, derived from measurements, the mean absolute error was 0.33 eV (29% of the mean size) in rev-vdW-DF2, 0.49 (43%) in r²SCAN+rVV10, 0.33 (29%) in optB88-vdW and 0.29 (25%) in RPBE. In rev-vdW-DF2, all of them were too strong. RPBE's error is mostly that of NH₃ and two alkanes, which it binds too weakly or not at all. In rev-vdW-DF2, 7 differences between them of over 0.2 eV (0.61 on average) were 25% off, and 100% had the right sign. So rev-vdW-DF2 missed our pass mark (0.2 eV and 25%, with differences under 50% off and 85% right in sign). Trends between faces are barely tested. No measured case had a halogen, a precursor or a large ligand, or was on Mo or a compound.", "A random 75 early fragments were searched again, about three times as hard and from another seed. In rev-vdW-DF2 that found a state over 0.1 eV lower (3% of a mean formation energy) in 6 of them, by at most 0.8 eV. The larger ones among them had had about 50 to 65 starts on PET-MAD, where later ones have 112."], "first_starts_that_became_something_else_on_PET-MAD": {"CH3C(O)CHC(C)O* + O*": 38, "CH3C(O)2CHCCO*": 3, "CH3C(O)2CHCC* + O*": 3, "CH3C(O)OCHCC* + O*": 2, "others": 6}, "formation_energy_eV": {"reaction": "5 CH4(g) + 3 H2O(g) → CH3C(O)2CHC(C)O* + 11 H2(g)", "rev-vdW-DF2": 2.75, "r²SCAN+rVV10": 3.24, "optB88-vdW": 2.64, "RPBE": 5.63, "range": "2.99 eV, 84% of their mean size (0.60 eV without RPBE)", "signs": "agree"}, "in_rev-vdW-DF2": {"bonded": "C to 4 Mo; C to 2 Mo; O to 2 Mo (×3); C to 1 Mo", "bonds_to_the_slab_Å": {"C1–Mo(s)": [2.07, 2.13, 2.24, 2.56], "C2–Mo(s)": [2.34, 2.46], "O3–Mo(s)": [2.13, 2.48], "C4–Mo(s)": [2.27], "O11–Mo(s)": [2.12, 2.12], "O12–Mo(s)": [2.11, 2.15]}, "own_bonds_Å": {"C1–C2": 1.44, "C2–O3": 1.39, "C2–C4": 1.44, "C4–C6": 1.53, "C6–C7": 1.51, "C6–O11": 1.44, "C6–O12": 1.46}, "bader_charge_e": -2.78, "bader_charges_e": {"C1": -0.84, "C2": 0.4, "O3": -1.05, "C4": -0.2, "C6": 0.86, "C7": 0.04, "O11": -1.05, "O12": -1.05}, "work_function_eV": {"clean": 4.84, "with_it": 4.53}, "d_band_centre_of_the_bonded_atoms_when_clean_eV": -0.21, "largest_move_of_a_slab_atom_Å": 0.3, "wavenumbers_cm-1": "134 150 172 233 247 254 281 318 385 395 405 467 485 526 583 628 646 691 742 776 820 904 929 1029 1053 1090 1146 1249 1336 1351 1424 1428 2957 3033 3037 3048", "poses_and_their_eV_above_it_on_the_structures_mesh": [["C to 4 Mo; C to 2 Mo; O to 2 Mo (×3); C to 1 Mo", 0.0], ["C to 3 Mo; C to 2 Mo; O to 2 Mo (×2); C to 1 Mo; O to 1 Mo", 0.18], ["C to 3 Mo; C to 2 Mo; O to 2 Mo; C to 1 Mo (×2); O to 1 Mo; O to 3 Mo", 0.19], ["C to 3 Mo; C to 1 Mo (×2); O to 2 Mo (×2); O to 3 Mo", 0.24], ["C to 3 Mo (×2); O to 2 Mo (×3); C to 1 Mo", 0.28]], "structure_Å": "C1 0.00 0.00 1.14; C2 -0.57 1.10 1.86; O3 0.23 2.24 1.89; C4 -1.97 1.19 2.16; H5 -2.29 2.08 2.72; C6 -2.85 -0.03 2.41; C7 -3.09 -0.31 3.88; H8 -2.14 -0.51 4.38; H9 -3.76 -1.18 3.99; H10 -3.56 0.57 4.35; O11 -2.39 -1.24 1.78; O12 -4.15 0.14 1.75; Mo(s) -1.10 -1.44 0.12; Mo(s) -1.82 1.32 -0.10; Mo(s) 1.60 -1.15 0.07; Mo(s) 1.05 1.51 0.06; Mo(s) -0.12 3.92 0.10; Mo(s) -3.79 -1.30 0.19; Mo(s) -4.64 1.32 0.08"}, "run_times": ["a search for a fragment's poses with the learned potential PET-MAD (76 atoms): 609 s on 16 vCPUs (AMD EPYC).", "relaxations with a learned potential, and not DFT (76 atoms): 26 s on one shared H100.", "rev-vdW-DF2 relaxation of a slab, 6 runs (64 to 76 atoms): 29 to 152 s each on 16 vCPUs (AMD EPYC).", "rev-vdW-DF2 single point on a slab, with a search for lower electronic states, 3 runs (64 to 76 atoms): 20 to 515 s each on 16 vCPUs (AMD EPYC).", "r²SCAN+rVV10 single point on a slab, with a search for lower electronic states, 2 runs (64 to 76 atoms): 166 to 231 s each on 16 vCPUs (AMD EPYC).", "optB88-vdW single point on a slab, with a search for lower electronic states, 2 runs (64 to 76 atoms): 41 to 82 s each on 16 vCPUs (AMD EPYC).", "RPBE single point on a slab, with a search for lower electronic states, 2 runs (64 to 76 atoms): 45 to 56 s each on 16 vCPUs (AMD EPYC).", "rev-vdW-DF2 force constants of an adsorbate by finite differences in the DFT code, 2 runs (76 atoms): 674 to 744 s each on 16 vCPUs (AMD EPYC)."]}